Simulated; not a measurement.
{"formula": "Na2Sb4O7", "space_group": "C2/c", "property": "point defect", "of": {"defect": "V on Sb's site", "site": ["Sb", "8f", 0.214, 0.4318, 0.2758]}, "method": {"name": "HSE06 supercell at one k-point, with the atoms held where r²SCAN left them after a search in PBEsol, and corrected for its size", "program": "VASP 6.6.1, with our DFT code for the band gap and the permittivities, and pydefect 0.10.1 for the correction", "known_error": "Twelve levels of V to Ni in five semiconductors, none an oxide or halide, lay 0.2 eV too near the valence band on average and up to 0.75."}, "notes": ["Where V has a partly filled d or f shell, its levels are less sure, since its structures and spins come from semilocal functionals, and a hybrid too can misplace such a shell.", "Only the nearest neighbours are listed, so longer bonds may be left out.", "The remaining notes are on the crystal's structure and ground state.", "The gap in r²SCAN is typically 20 to 30% too narrow, by our tests."], "caution": "Some of these results are doubtful; see the notes after them.", "structure": {"cell": {"a": 11.259, "b": 16.712, "c": 5.688, "beta": 117}, "sites": [["Na", "8f", 0.0801, 0.0931, 0.0731], ["Sb", "8f", 0.1421, 0.2453, 0.682], ["Sb", "8f", 0.214, 0.4318, 0.2758], ["O", "4e", 0, 0.8044, 0.25], ["O", "8f", 0.1357, 0.1357, 0.4932], ["O", "8f", 0.2067, 0.3158, 0.0422], ["O", "8f", 0.1935, 0.0131, 0.8996]], "relaxed_in": "r²SCAN", "starting_structure": "a measured one from the Crystallography Open Database"}, "values": {"host_band_gap_eV": 4.04, "stable_charges": [2, 1, 0, -1], "transition_levels": [{"charges": "+2/+1", "above_valence_band_eV": 1.61, "below_conduction_band_eV": 2.43}, {"charges": "+1/0", "above_valence_band_eV": 2.15, "below_conduction_band_eV": 1.89}, {"charges": "0/-1", "above_valence_band_eV": 3.17, "below_conduction_band_eV": 0.87}]}, "ground_state": {"method": "r²SCAN", "program": "our DFT code", "energy_above_hull_meV_per_atom": 0, "magnetic_order": "none"}, "notes_on_the_results": {"notes": ["Charges from +2 to −2 were calculated, in a supercell of 52 atoms whose images lie 10.2 Å apart. There, at one mean-value k-point, away from Γ, VASP relaxed 26 defect structures with PBEsol, and then, with r²SCAN, the best at each charge that the defect held. A relaxation stops, often at its first step in the second functional, once it is predicted to gain under 4 meV more in the first or 8 meV in the second, and that gain is counted. One that runs out of steps may have up to 50 meV left. The size correction (after Kumagai and Oba) uses a static permittivity of 9 to 22 by axis. Of two sites it is on the one that is lowest at a charge of +2, by 0.59 eV in PBEsol. Its other charges were started only there, and on another site its levels may differ.", "VASP then ran HSE06 on four of the defect's structures and on the perfect cell, with the atoms held. Those are the states that were stable in r²SCAN or might become so, with any other spin that lay lowest in PBEsol but that neither of the two could hold, and the hybrid hasn't tested any other charge. The valence-band top is the perfect cell's highest level, moved by r²SCAN's step from its k-point to the true top, and the gap of 4.0 eV is HSE06's by our DFT code. These values leave out spin–orbit coupling, which hardly changes the ground state's gap.", "As the Fermi level rises through the gap, the defect's charge goes from +2 to +1, then 0, then −1. (+2/+1) lies 1.61 eV above the valence-band top and 2.43 eV below the conduction-band bottom. (+1/0) lies 2.15 eV above the valence-band top and 1.89 eV below the conduction-band bottom. (0/−1) lies 3.17 eV above the valence-band top and 0.87 eV below the conduction-band bottom.", "Counting from the valence-band top, the study from r²SCAN's energies, in the same gap, has (+2/+1) at 1.92 eV; (+1/0) at 2.37 eV; (0/−1) at 3.23 eV.", "At a charge of +2, it has 4 O at 1.68 to 1.81 Å, where Sb had 4 O at 1.96 to 2.33 Å, and lies 0.6 Å off the site, and one O atom has moved 1.1 Å off its site. At a charge of +1, with one unpaired electron and 90% of the atoms' spin on one V, it has 4 O at 1.72 to 1.94 Å, where Sb had 4 O at 1.96 to 2.33 Å, and lies 0.5 Å off the site, and one O atom has moved 0.9 Å towards the defect's site. At a charge of 0, with two unpaired electrons and 94% of the atoms' spin on one V, it has 4 O at 1.79 to 2.03 Å, where Sb had 4 O at 1.96 to 2.33 Å, and lies 0.5 Å off the site. At a charge of −1, with three unpaired electrons and 96% of the atoms' spin on one V, it has 4 O at 1.92 to 2.20 Å, where Sb had 4 O at 1.96 to 2.33 Å, and lies 0.4 Å off the site.", "HSE06 often makes so wide a gap too narrow, by a few tenths of an eV or, in the widest, by over 2 eV, so levels may lie further from one edge or both than is given, and one just inside the true gap may be missed."]}, "run_times": {"this_property": ["Our DFT code, r²SCAN single point (26 atoms, 24 k-points): 17 s on 4 vCPUs (Intel Xeon).", "Our DFT code, HSE06 single point with band energies (26 atoms, 18 k-points, bands at 3 k-points): 2.5 min on 16 vCPUs (Intel Xeon).", "Our DFT code, r²SCAN single point with band energies (26 atoms, 45 k-points, bands at 4 k-points): 13 s on 16 vCPUs (Intel Xeon).", "Our DFT code, r²SCAN DFPT Γ-point phonons, permittivity and Born charges with their ground state (26 atoms, 24 k-points, further k-points of its own for the field's response): 2.4 min on 16 vCPUs (Intel Xeon).", "pydefect, finite-size charge corrections, 26 runs: 2 to 3 s each on 4 vCPUs, summing to 56 s.", "Its runs, timed or not, include those on the perfect crystal, and the semilocal search for the defect's structures."]}}